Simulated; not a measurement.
{"formula": "SrMgPd2Si2", "space_group": "P-3m1", "property": "electric field gradients and quadrupole couplings", "method": {"name": "r²SCAN", "program": "our DFT code", "known_error": "In our tests on 74 crystals, 83 quadrupole couplings of various elements lay typically 10% from the measured ones, and within 25% four times in five, though small ones can be far off."}, "notes": ["The gradients are for atoms at rest. Vzz is the tensor's principal value of largest size. A coupling is the size of eQVzz/h, for the isotope's tabulated quadrupole moment Q (Stone, IAEA, INDC(NDS)-0833, 2021).", "The gradient at Pd is what is left of large parts that cancel. In our repeats of gradients over 0.3 × 10²¹ V/m² that passed our other checks, our DFT code's and VASP's sizes differed by over a quarter at 3 of 36 sites of Pd and 12 of 55 of Pt."], "caution": "Some of these results are doubtful; see the notes after them.", "values": {"sites": {"Sr": {"Vzz_1e21_V_per_m2": -2.78, "asymmetry": 0.0, "isotope": "87Sr", "quadrupole_coupling_size_MHz": 20.5, "highest_NQR_line_MHz": 3.42}, "Mg": {"Vzz_1e21_V_per_m2": 1.16, "asymmetry": 0.0, "Vzz_axis": "along c", "isotope": "25Mg", "quadrupole_coupling_size_MHz": 5.6, "highest_NQR_line_MHz": 1.68}, "Pd": {"Vzz_1e21_V_per_m2": 3.64, "asymmetry": 0.0, "isotope": "105Pd", "quadrupole_coupling_size_MHz": 58.0, "highest_NQR_line_MHz": 17.4}, "Si": {"Vzz_1e21_V_per_m2": 2.09, "asymmetry": 0.0}}}, "structure": {"cell": {"a": 4.288, "c": 7.312}, "sites": [["Sr", "1a", 0, 0, 0], ["Mg", "1b", 0, 0, 0.5], ["Pd", "2d", "1/3", "2/3", 0.3404], ["Si", "2d", "1/3", "2/3", 0.6962]], "relaxed_in": "r²SCAN", "starting_structure": "a calculated one from the Alexandria database"}, "ground_state": {"method": "r²SCAN", "program": "our DFT code", "energy_above_hull_meV_per_atom": 14, "magnetic_order": "none"}, "notes_on_the_results": {"notes": ["At Sr, Pd and Si, a coarser mesh of k-points may change the gradient by up to a quarter, or by 0.04 × 10²¹ V/m² where it is small."]}, "run_times": {"this_property": ["Our DFT code, r²SCAN single point with electric field gradients (6 atoms, 3,993 k-points): 9 s on 16 vCPUs (AMD EPYC).", "Our DFT code, r²SCAN single point with electric field gradients (6 atoms, 1,944 k-points): 15 s on 4 vCPUs (AMD EPYC).", "Together these used 3.4 vCPU-minutes."]}}